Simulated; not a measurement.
{"formula": "C12H12CrO6", "space_group": "R3c", "property": "band gap", "method": {"name": "HSE06, without phonons or spin–orbit coupling, but for the values that name the coupling", "program": "dft", "known_error": "In our tests on crystals of molecules or rare-gas atoms, HSE06's gap was 2 to 4.6 eV narrower than our G₀W₀'s and 3.8 narrower than one measured band gap, though 0.3 above one edge of absorption."}, "structure": {"cell": {"a": 12.534, "c": 13.065}, "sites": [["Cr", "6a", 0, 0, 0.0029], ["H", "18b", 0.0159, 0.389, 0.096], ["H", "18b", 0.0311, 0.3044, 0.2926], ["H", "18b", 0.1675, 0.4208, 0.3524], ["H", "18b", 0.2081, 0.4371, 0.0391], ["C", "18b", 0.006, 0.4306, 0.0259], ["C", "18b", 0.0475, 0.136, 0.0808], ["C", "18b", 0.0579, 0.1293, 0.8659], ["C", "18b", 0.1302, 0.0577, 0.369], ["O", "18b", 0.0792, 0.2255, 0.1285], ["O", "18b", 0.082, 0.5198, 0.5293]], "relaxed_in": "r²SCAN+rVV10", "starting_structure": "a measured one from the Crystallography Open Database"}, "values": {"band_gap_eV": 4.58, "gap_type": "direct", "valence_top_at": "Γ", "conduction_bottom_at": "Γ", "least_direct_gap_eV": 4.58, "band_gap_with_spin_orbit_eV": 4.57}, "ground_state": {"method": "r²SCAN+rVV10", "program": "dft", "energy_above_hull_meV_per_atom": 336, "band_gap_eV": 3.67, "magnetic_order": "none"}, "notes_on_the_results": {"notes": ["The gap with spin–orbit coupling is HSE06's, less the 0.01 eV that the coupling takes from the gap in r²SCAN on this structure."]}, "run_times": {"this_property": ["HSE06 single point with band energies (62 atoms, 3×3×3 k-mesh, bands at 4 k-points): 2.7 min on 16 vCPUs (Intel Xeon).", "r²SCAN single point, 2 runs (62 atoms): 14 s (3×3×3 k-mesh) and 18 s (80 k-points) on 16 vCPUs (Intel Xeon).", "r²SCAN single point with band energies, 2 runs (62 atoms, 3×3×3 k-mesh): 30 s (bands at 22 k-points) and 46 s (bands at 31 k-points) on 16 vCPUs (Intel Xeon).", "r²SCAN+SOC single point with band energies (62 atoms, 3×3×3 k-mesh, with a search for the band edges over many further k-points): 3.3 min on 16 vCPUs (Intel Xeon).", "Together these used 2.1 vCPU-hours.", "Of these, the runs added for a study of the band edges with spin–orbit coupling (methods run: r²SCAN, r²SCAN+SOC) used 81 vCPU-minutes.", "A calculation may also rest on runs that weren't added for it."]}}